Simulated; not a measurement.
{"formula": "MgZn3O4", "space_group": "Pmn2_1", "property": "vacancy", "of": {"defect": "O vacancy", "site": ["O", "4b", 0.2487, 0.3326, 0.1178], "charge": 0}, "method": {"name": "r²SCAN supercell, relaxed in a fixed cell", "program": "dft", "known_error": "In 25 pure metals the vacancy's energy was 0.3 eV from the measured one on average and up to 1.1 eV off, and O's in twelve oxides 0.8 eV and up to 1.9; no alloy or metallic compound was checked, and of magnetic compounds only two oxides, whose O vacancies were 0.3 and 0.9 eV too high."}, "notes": ["It is in a supercell of 64 atoms that repeats every 10.0 Å.", "In the compound the chemical potential of O is at most its element's, and wherever it is lower, the vacancy costs less by as much.", "Only the neutral defect was calculated, though in a crystal with a gap a charged one may cost less.", "An element's sites are numbered in the order in which the structure lists them.", "The remaining notes are on the crystal's structure and ground state.", "The gap of an oxide of Zn, Cd, In or tetravalent Sn in r²SCAN is often half the real one."], "structure": {"cell": {"a": 6.486, "b": 5.617, "c": 5.187}, "sites": [["Mg", "2a", 0, 0.1659, 0], ["Zn", "2a", 0, 0.8307, 0.4997], ["Zn", "4b", 0.2499, 0.3342, 0.5], ["O", "2a", 0, 0.1657, 0.6195], ["O", "2a", 0, 0.8339, 0.1175], ["O", "4b", 0.2487, 0.3326, 0.1178]], "relaxed_in": "r²SCAN", "starting_structure": "a calculated one from the Alexandria database"}, "values": {"formation_energy_with_its_atom_put_in_its_element_eV": 4.57, "the_same_with_no_atom_moved_eV": 4.95, "element_as": "O₂ molecules", "change_of_net_moment_muB": 0.0}, "ground_state": {"method": "r²SCAN", "program": "dft", "energy_above_hull_meV_per_atom": 24, "magnetic_order": "none"}, "notes_on_the_results": {"notes": ["Of the sites that DFT relaxed, the cheapest is O3.", "Relaxing moves the nearest atoms: 1 Mg by 0.06 Å outwards; 3 Zn by 0.25 Å inwards. The distances that shorten by 0.4 Å or more, to under 3.6 Å, are 3 Zn–Zn from 3.21 to 2.77 Å.", "The crystal's gap in r²SCAN is 1.95 eV, and the vacancy leaves 2.0 electrons in it, about 0.4 eV above the valence band.", "A learned potential (PET-OMat) gave DFT its first guesses, and found no other low minimum by pushing the atoms around this vacancy. Also relaxed: O2, 0.02 eV higher (its largest move is Zn's 0.27 Å, its shortest new contact is Zn–Zn at 2.76 Å and its highest filled level lies about 0.5 eV above the valence band); O1, 0.03 eV higher (its largest move is Zn's 0.25 Å, its shortest new contact is Zn–Zn at 2.82 Å and its highest filled level lies about 0.5 eV above the valence band)."]}, "run_times": {"this_property": ["The learned potential PET-OMat, relaxations of a supercell with a vacancy (63 atoms, 3 defect positions): 34 s on 16 vCPUs (Intel Xeon).", "r²SCAN relaxation in a fixed cell, 4 runs (2×2×2 k-mesh): from 17 s to 20 s (both of those: 63 atoms, 4 steps) on 16 vCPUs (AMD EPYC), summing to 73 s.", "r²SCAN single point, 10 runs (63 atoms): from 16 s (2×2×2 k-mesh) to 32 s (3×3×3 k-mesh) on 16 vCPUs (AMD EPYC), summing to 3.8 min.", "r²SCAN single point, 4 runs: from 9 s (16 atoms, 32 k-points) to 34 s (63 atoms, 2×2×2 k-mesh) on 4 vCPUs (AMD EPYC), summing to 91 s.", "Together these used 96 vCPU-minutes.", "Its runs, timed or not, include those on the perfect crystal, but not any shared ones behind its element's energy."]}}